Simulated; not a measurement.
{"formula": "MoCrCoIr", "space_group": "Pmmm", "property": "Mössbauer parameters", "of": {"nucleus": "193Ir"}, "method": {"name": "r²SCAN", "program": "dft", "known_error": "These runs use the DFT code's usual PAW data, as the ground state did."}, "notes": ["The hyperfine field rests on the calculated magnetic order, leaves out its orbital and dipolar parts, which can be as large, and isn't given as a value. It has hardly been tested at this nucleus, and may be several times off.", "Spin–orbit coupling is left out, which can move the gradients at and beside Ir. In our tests it moved some heavy elements' by next to nothing, and Bi's in Bi₂Se₃ by over half.", "The gradients are those of the magnetic state, whose order, uneven filling of the orbitals or slight distortion can give a site a gradient or an asymmetry that the structure's symmetry forbids.", "Where the asymmetry is near 1, the signs and Vzz's axis say little.", "The remaining notes are on the crystal's structure and ground state.", "r²SCAN puts the magnetic metals Cr, Fe and Co too low in energy beside many of their compounds, so one that has been made can seem unstable, most of all where that element is among its competing phases.", "r²SCAN can give a metal moments that are too large, or that the real one lacks, and can choose the wrong order."], "values": {"sites": {"Ir": {"isomer_shift_mm_per_s": 1.62, "quadrupole_splitting_mm_per_s": 0.59, "Vzz_1e21_V_per_m2": 3.41, "asymmetry": 0.88, "Vzz_axis": "along a", "contact_hyperfine_field_T": null}}}, "structure": {"cell": {"a": 3.686, "b": 3.816, "c": 3.765}, "sites": [["Mo", "1a", 0, 0, 0], ["Cr", "1d", 0.5, 0, 0.5], ["Co", "1f", 0.5, 0.5, 0], ["Ir", "1g", 0, 0.5, 0.5]], "relaxed_in": "r²SCAN", "starting_structure": "a calculated one from the Alexandria database"}, "ground_state": {"method": "r²SCAN", "program": "dft", "energy_above_hull_meV_per_atom": 151, "magnetic_order": "ferrimagnetic"}, "notes_on_the_results": {"notes": ["The parameters are for atoms at rest. Velocities are for the γ ray of 73 keV. The splitting has the sign of eQVzz, for the ground level's tabulated quadrupole moment Q of +751 mb (Stone, IAEA, INDC(NDS)-0833, 2021).", "At Ir the calculation gives a contact hyperfine field of −25.6 T, counted as positive along the crystal's net spin moment.", "By Löwdin's projections in the DFT code, Ir's d orbitals hold 7.92 electrons, and dxy + dx²−y² − (dxz + dyz)/2 − dz² is −0.07, with z along the axis of Vzz. These counts move charge from anions to cations, so they compare only between sites with like neighbours, and to about 0.03 electron. A positive imbalance makes Vzz more positive, but uneven p orbitals, which aren't counted, often outweigh it.", "The isomer shift is against Ir metal, from the density at the nucleus by a straight line that is fitted to the measured shifts of 7 sites. So few sites make the known error itself unsure, and five of them are complex ions, which we calculated in salts of our own choice."]}, "run_times": {"this_property": ["r²SCAN single point with electric field gradients (4 atoms, 18,522 k-points, spin-polarised): 2.4 min on 16 vCPUs (Intel Xeon).", "r²SCAN single point with electric field gradients on a coarser k-mesh as a check (4 atoms, 7,200 k-points, spin-polarised): 92 s on 16 vCPUs (Intel Xeon).", "r²SCAN single point (4 atoms, 4,050 k-points, spin-polarised): 1.7 min on 16 vCPUs (Intel Xeon).", "Together these used 89 vCPU-minutes."]}}